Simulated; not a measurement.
{"formula": "KMn2O(HPO4)(PO4)", "space_group": "P2_1/m", "property": "electric field gradients and quadrupole couplings", "method": {"name": "r²SCAN+U (U = 1.7 eV on Mn)", "program": "dft", "known_error": "In our tests on 74 crystals, none a known magnet or with a U, 83 quadrupole couplings lay typically 10% from the measured ones, but small ones can be far off, and in four salts with nearly degenerate d orbitals Fe's Mössbauer splittings were mostly 1.6 to 3 times too large."}, "notes": ["The gradients are for atoms at rest. Vzz is the tensor's principal value of largest size. A coupling is the size of eQVzz/h, for the isotope's tabulated quadrupole moment Q (Stone, IAEA, INDC(NDS)-0833, 2021). A site's number counts its element's sites in the structure's order.", "The gradients are those of the magnetic state, whose order, uneven filling of the orbitals or slight distortion can give a site a gradient or an asymmetry that the structure's symmetry forbids. Where it makes a site's atoms differ, the largest is given. An NQR line leaves out the hyperfine field of that order, which would split it.", "Our tests had no ²H. Where water or a CH₃, NH₃ or NH₄ group turns, a measured coupling is an average, and can be far smaller.", "The remaining notes are on the crystal's structure and ground state.", "In our tests on oxides, the gap in r²SCAN with a U missed measured ones by 0.5 eV on average, and was about as often too wide as too narrow.", "r²SCAN+U can choose the wrong magnetic order, or give one to a crystal that really has none."], "caution": "Some of these results are doubtful; see the notes after them.", "values": {"sites": {"K": {"Vzz_1e21_V_per_m2": 1.78, "asymmetry": 0.12, "isotope": "39K", "quadrupole_coupling_size_MHz": 2.6, "highest_NQR_line_MHz": 1.3}, "Mn1": {"Vzz_1e21_V_per_m2": 2.27, "asymmetry": 0.5, "Vzz_axis": "at 27° to its shortest bond (to O)", "isotope": "55Mn", "quadrupole_coupling_size_MHz": 18.1, "highest_NQR_line_MHz": 5.2}, "Mn2": {"Vzz_1e21_V_per_m2": -2.38, "asymmetry": 0.75, "Vzz_axis": "along b", "isotope": "55Mn", "quadrupole_coupling_size_MHz": 19.0, "highest_NQR_line_MHz": 5.25}, "H": {"Vzz_1e21_V_per_m2": 3.8, "asymmetry": 0.06, "isotope": "2H", "quadrupole_coupling_size_MHz": 0.262, "highest_NQR_line_MHz": 0.201}, "P1": {"Vzz_1e21_V_per_m2": -0.5, "asymmetry": 0.31}, "P2": {"Vzz_1e21_V_per_m2": 2.65, "asymmetry": 0.08}, "O1": {"Vzz_1e21_V_per_m2": 10.7, "asymmetry": 0.21, "isotope": "17O", "quadrupole_coupling_size_MHz": 6.6, "highest_NQR_line_MHz": 1.96}, "O2": {"Vzz_1e21_V_per_m2": 8.69, "asymmetry": 0.88, "isotope": "17O", "quadrupole_coupling_size_MHz": 5.38, "highest_NQR_line_MHz": 1.45}, "O3": {"Vzz_1e21_V_per_m2": 11.0, "asymmetry": 0.03, "isotope": "17O", "quadrupole_coupling_size_MHz": 6.78, "highest_NQR_line_MHz": 2.04}, "O4": {"Vzz_1e21_V_per_m2": 13.4, "asymmetry": 0.77, "isotope": "17O", "quadrupole_coupling_size_MHz": 8.27, "highest_NQR_line_MHz": 2.27}, "O5": {"Vzz_1e21_V_per_m2": -8.13, "asymmetry": 0.09, "isotope": "17O", "quadrupole_coupling_size_MHz": 5.03, "highest_NQR_line_MHz": 1.51}, "O6": {"Vzz_1e21_V_per_m2": 9.02, "asymmetry": 0.41, "isotope": "17O", "quadrupole_coupling_size_MHz": 5.58, "highest_NQR_line_MHz": 1.62}, "O7": {"Vzz_1e21_V_per_m2": 8.95, "asymmetry": 0.57, "isotope": "17O", "quadrupole_coupling_size_MHz": 5.54, "highest_NQR_line_MHz": 1.57}}}, "structure": {"cell": {"a": 6.253, "b": 6.911, "c": 8.85, "beta": 107.56}, "sites": [["K", "2e", 0.4472, 0.25, 0.8287], ["Mn", "2a", 0, 0, 0], ["Mn", "2e", 0.9627, 0.25, 0.2871], ["H", "2e", 0.5799, 0.25, 0.4941], ["P", "2e", 0.3895, 0.25, 0.1904], ["P", "2e", 0.9324, 0.25, 0.6543], ["O", "2e", 0.0196, 0.25, 0.5114], ["O", "2e", 0.2877, 0.25, 0.3285], ["O", "2e", 0.6433, 0.25, 0.2629], ["O", "2e", 0.6672, 0.25, 0.6059], ["O", "2e", 0.9179, 0.25, 0.0624], ["O", "4f", 0.0165, 0.0709, 0.7566], ["O", "4f", 0.3153, 0.0685, 0.0852]], "relaxed_in": "r²SCAN+U (U = 1.7 eV on Mn)", "starting_structure": "a measured one from the Crystallography Open Database"}, "ground_state": {"method": "r²SCAN+U", "program": "dft", "energy_above_hull_meV_per_atom": 0, "magnetic_order": "ferromagnetic"}, "notes_on_the_results": {"notes": ["By Löwdin's projections, Mn1's d orbitals hold 4.98 electrons, and dxy + dx²−y² − (dxz + dyz)/2 − dz² is +0.22, with z along the axis of Vzz; Mn2's d orbitals hold 4.95 electrons, and dxy + dx²−y² − (dxz + dyz)/2 − dz² is −0.42, with z along the axis of Vzz. These counts move charge from anions to cations, so they compare only between sites with like neighbours, and to about 0.03 electron. A positive imbalance makes Vzz more positive, but uneven p orbitals, which aren't counted, often outweigh it.", "Where the asymmetry is near 1, Vzz's sign and axis say little.", "The remaining notes are on the crystal's structure and ground state.", "The electrons with a U may settle in several states, and this is the lowest that a search found in this cell."]}, "run_times": {"this_property": ["r²SCAN+U single point with electric field gradients (30 atoms, 120 k-points, spin-polarised): 51 s on 16 vCPUs (AMD EPYC).", "r²SCAN+U single point (30 atoms, 120 k-points, spin-polarised): 60 s on 16 vCPUs (AMD EPYC).", "Together these used 30 vCPU-minutes."]}}